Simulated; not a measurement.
{"formula": "C6H4CdN2O4S3", "space_group": "P2_12_12_1", "property": "Bader charges", "method": {"name": "r²SCAN+rVV10, with Bader's analysis of the density", "program": "our DFT code", "known_error": "In our tests on over 100 crystals, our DFT code's and VASP's mean charges of an element differed by 0.01 e in the median, and by about 0.3 e at most, in perchlorates, where our DFT code's match a calculation with all the electrons."}, "notes": ["Sites are numbered by element in the order of the structure's list, and are given only where an element's atoms differ by 0.05 e or more.", "A Bader charge is not an oxidation state: in a salt it's usually smaller, and in an alloy it also counts how the atoms share the space.", "Our own script averages the atoms' charges, and gives any maximum of the density on a bond between two like atoms of a non-metal or metalloid to those atoms.", "The remaining notes are on the crystal's structure and ground state.", "The gap in r²SCAN+rVV10 is typically 20 to 30% too narrow, by our tests."], "structure": {"cell": {"a": 4.687, "b": 8.027, "c": 25.666}, "sites": [["Cd", "4a", 0.1962, 0.1616, 0.4377], ["C", "4a", 0.0166, 0.8376, 0.3623], ["C", "4a", 0.0527, 0.6141, 0.4387], ["C", "4a", 0.0853, 1.0043, 0.0212], ["C", "4a", 0.1196, 0.2213, 0.6317], ["C", "4a", 0.2241, 0.807, 0.1826], ["C", "4a", 0.2207, 0.0984, 0.7847], ["O", "4a", 0.0402, 0.3698, 0.4909], ["O", "4a", 0.1318, 0.6671, 0.8725], ["O", "4a", 0.1914, 0.9489, 0.4985], ["O", "4a", 0.2413, 0.3036, 0.5967], ["N", "4a", 0.1468, 0.0054, 0.8248], ["N", "4a", 0.2031, 0.958, 0.3682], ["H", "4a", 0.0211, 0.8705, 0.1763], ["H", "4a", 0.1536, 0.5404, 0.4082], ["H", "4a", 0.181, 0.6838, 0.1989], ["H", "4a", 0.2165, 0.6864, 0.4589], ["S", "4a", 0.0144, 0.7597, 0.2994], ["S", "4a", 0.0446, 0.077, 0.7258], ["S", "4a", 0.207, 0.2583, 0.0894]], "relaxed_in": "r²SCAN+rVV10", "starting_structure": "a measured one from the Crystallography Open Database"}, "values": {"mean_charges_e": {"Cd": 1.41, "C": 0.63, "O": -1.25, "N": -0.73, "H": 0.12, "S": 0.27}, "charges_of_unlike_sites_e": {"C1": 0.31, "C2": -0.13, "C3": 1.72, "C4": 1.77, "C5": -0.13, "C6": 0.25, "H1": 0.13, "H2": 0.12, "H3": 0.09, "H4": 0.14, "S1": 0.34, "S2": 0.25, "S3": 0.21}, "mean_basin_volumes_Å3": {"Cd": 15.2, "C": 7.6, "O": 15.3, "N": 12.7, "H": 5.3, "S": 24.3}}, "ground_state": {"method": "r²SCAN+rVV10", "program": "our DFT code", "energy_above_hull_meV_per_atom": 262, "magnetic_order": "none"}, "run_times": {"this_property": ["Our DFT code, r²SCAN+rVV10 single point with Bader charges (80 atoms, 48 k-points): 84 s on 16 vCPUs (AMD EPYC)."]}}